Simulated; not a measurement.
{"material": "amorphous Al₀.₈Nd₀.₂O₁.₅ on 4H-SiC", "family": "amorphous insulators on GaN and silicon carbide", "design": {"channel": "4H-SiC", "host": "Al", "guest": "Nd", "share": 0.2, "nitrogen": 0}, "what": "one cell of amorphous Al₀.₈Nd₀.₂O₁.₅", "formula": "Al37Nd9O69", "method": "Quenched from the melt with the learned potential PET-MAD, which also gave the vibrations, and relaxed with its cell in r²SCAN (our DFT code). The gap with vibrations is from one snapshot, so its difference from the gap at rest is noisy. A gap is at Γ. It passes over one filled level for every 20 anions, and up to as many empty ones that are spread over fewer than ten atoms. Our DFT code is version 0.2.0, and VASP is version 6.6.1, in our patched build r10. PET-MAD gives forces in two ways, as the gradient of its energy and by a quicker direct prediction, which needn't agree with it. This cell was quenched with the gradient, and the glasses in the method's own check against measurements with the direct forces. The optical permittivity is from r²SCAN in VASP.", "check_against_measurements": {"summary": "Barriers for holes were compared with 18 photoemission values from three groups, mostly of simple oxides on GaN. A change of insulator within one group's values was 0.63 eV off, against 1.03 eV for predicting no change, but among the metal oxides alone it was hardly better than predicting no change. Barriers for electrons failed the same check (1.6 eV off, no better than no change), and oxynitrides, the interface's own dipole and the other properties are unchecked.", "properties": {"barrier for holes": {"bar": "missed, with an error in a change of 0.63 eV, where 0.5 was allowed and predicting no change gives 1.03", "least_change_taken_as_resolved": "0.65 eV"}}, "failed": {"barrier for electrons": "an error in a change of 1.63 eV, against a bar of 0.50 and 1.60 for predicting no change"}}, "known_limit": "Against 12 measured cases on GaN and SiC, ten of this method's conduction edges were within about 0.8 eV, as often high as low. MgO's was about 3 eV too low, and that of an oxide of Al and Ti 1.5 eV too high. So a change in the barrier for electrons between insulators was no better than predicting none. Where our DFT code holds a lanthanide's 4f shell in the core, it uses pslibrary's PAW files with an added f projector. That projector was set by agreement with VASP, so a repeat in VASP isn't wholly independent.", "caveats": ["The learned potential treated Nd as La. DFT has Nd with its 4f shell in the core, so the edges leave out any 4f levels.", "By our own rule, a cell is partly crystallised if its cations' strongest Bragg peak is over half a perfect crystal's. Glassy ones have 0.15 to 0.4 of it, and some lie between.", "The hybrid's gaps of these glasses can miss those of real films by about 2 eV either way. Silica's is 9.9 eV against a measured 8.9 (Afanas'ev and Stesmans, 2000), and MgO's barriers on GaN are 2.3 eV for holes and 0.1 for electrons, against a measured 1.2 and 2.8 (Supardan and colleagues, 2019)."], "quench_ps": 13.8, "partly_crystallised": false, "density_g_cm3": 3.878, "optical_permittivity_zz": 2.935, "gap_ev": {"r2scan": 4.203, "hse06": 5.263, "dielectric_dependent_pbe0": 6.883, "dielectric_dependent_pbe0_with_vibrations": 6.796}, "cations": {"Al": {"anions_around": 4.378, "median_bond_angstrom": 1.788}, "Nd": {"anions_around": 6.889, "median_bond_angstrom": 2.464}}, "largest_force_left_ev_angstrom": 0.011, "structure_from_learned_potential": {"lattice_angstrom": [[11.392, 0.0, 0.0], [0.0, 11.392, 0.0], [0.0, 0.0, 11.392]], "sites_fractional": [["O", 0.3491, 0.0955, 0.3573], ["O", 0.3173, 0.1376, 0.8041], ["O", 0.1421, 0.7007, 0.5433], ["O", 0.1929, 0.5872, 0.0911], ["Al", 0.6799, 0.1699, 0.5504], ["Al", 0.2784, 0.1939, 0.9474], ["Al", 0.1503, 0.4956, 0.3346], ["Al", 0.5581, 0.5794, 0.1523], ["O", 0.2048, 0.8656, 0.4026], ["Nd", 0.0072, 0.3035, 0.8221], ["O", 0.9588, 0.3555, 0.6283], ["Al", 0.4157, 0.8199, 0.0754], ["Nd", 0.3379, 0.7282, 0.5226], ["O", 0.6559, 0.7791, 0.8266], ["Al", 0.235, 0.97, 0.1265], ["Al", 0.4084, 0.3938, 0.9687], ["Al", 0.2853, 0.4896, 0.739], ["O", 0.1522, 0.6597, 0.8718], ["O", 0.4498, 0.8793, 0.4279], ["Al", 0.8122, 0.8108, 0.5584], ["O", 0.6377, 0.9778, 0.2799], ["Al", 0.6607, 0.8605, 0.1753], ["O", 0.1257, 0.4363, 0.4732], ["Al", 0.4217, 0.4008, 0.3067], ["O", 0.2619, 0.8497, 0.0357], ["O", 0.5531, 0.489, 0.2848], ["Al", 0.7368, 0.1096, 0.2774], ["Nd", 0.0834, 0.8654, 0.6554], ["O", 0.8351, 0.6861, 0.9396], ["O", 0.5569, 0.5231, 0.5967], ["O", 0.1077, 0.0149, 0.1935], ["O", 0.4419, 0.2354, 0.9764], ["O", 0.0375, 0.2144, 0.4065], ["Al", 0.0738, 0.7726, 0.3953], ["O", 0.7274, 0.5187, 0.7799], ["O", 0.9731, 0.2868, 0.0572], ["O", 0.9102, 0.5944, 0.153], ["O", 0.3627, 0.3646, 0.6783], ["O", 0.2857, 0.1038, 0.0751], ["Al", 0.3713, 0.0107, 0.7173], ["Al", 0.326, 0.5743, 0.1589], ["Al", 0.4927, 0.3856, 0.5899], ["O", 0.5539, 0.9041, 0.0704], ["Nd", 0.4744, 0.1355, 0.1648], ["O", 0.3563, 0.289, 0.227], ["O", 0.8866, 0.0462, 0.2927], ["O", 0.1085, 0.9115, 0.8575], ["O", 0.3371, 0.5146, 0.8855], ["Al", 0.7818, 0.6466, 0.0778], ["O", 0.8183, 0.3858, 0.1716], ["Al", 0.6848, 0.4458, 0.9086], ["Al", 0.9638, 0.4416, 0.1167], ["Nd", 0.144, 0.2268, 0.1955], ["O", 0.7015, 0.8788, 0.489], ["O", 0.6925, 0.0087, 0.915], ["O", 0.7841, 0.181, 0.4332], ["O", 0.5678, 0.0916, 0.4771], ["O", 0.8502, 0.8749, 0.7024], ["Al", 0.3286, 0.9433, 0.355], ["Al", 0.8597, 0.0298, 0.6898], ["O", 0.9399, 0.0924, 0.8025], ["Al", 0.7959, 0.0088, 0.0245], ["O", 0.1438, 0.4532, 0.7769], ["Al", 0.9288, 0.1097, 0.4306], ["O", 0.9466, 0.0296, 0.5595], ["O", 0.0139, 0.498, 0.9679], ["O", 0.4998, 0.9905, 0.7972], ["O", 0.5388, 0.4137, 0.8755], ["Al", 0.7077, 0.539, 0.6251], ["O", 0.4324, 0.6889, 0.161], ["O", 0.148, 0.2289, 0.6387], ["O", 0.6026, 0.2835, 0.6211], ["Al", 0.5871, 0.9456, 0.4268], ["Al", 0.82, 0.2698, 0.0694], ["O", 0.7304, 0.1057, 0.6762], ["O", 0.9471, 0.7797, 0.4917], ["Al", 0.0377, 0.0388, 0.9072], ["O", 0.6268, 0.2239, 0.2739], ["O", 0.7564, 0.3098, 0.9332], ["O", 0.761, 0.6841, 0.6325], ["O", 0.9499, 0.0096, 0.0303], ["Al", 0.8002, 0.7338, 0.785], ["Al", 0.4315, 0.1661, 0.4629], ["Nd", 0.985, 0.5576, 0.5951], ["Al", 0.0393, 0.6859, 0.1714], ["Al", 0.5761, 0.8927, 0.8967], ["Al", 0.0679, 0.3023, 0.5312], ["O", 0.8016, 0.8924, 0.1275], ["O", 0.3069, 0.5133, 0.3054], ["O", 0.0345, 0.7538, 0.0307], ["Nd", 0.5965, 0.181, 0.8269], ["Al", 0.2892, 0.2257, 0.68], ["O", 0.2465, 0.3484, 0.9851], ["O", 0.9541, 0.6803, 0.7613], ["Al", 0.989, 0.648, 0.9118], ["O", 0.1009, 0.6393, 0.3132], ["O", 0.4444, 0.3269, 0.4495], ["O", 0.2938, 0.8923, 0.6597], ["O", 0.3783, 0.1268, 0.6013], ["O", 0.0741, 0.418, 0.2261], ["Al", 0.9604, 0.95, 0.1859], ["Nd", 0.7265, 0.3939, 0.3489], ["O", 0.669, 0.7038, 0.1767], ["O", 0.0044, 0.817, 0.2544], ["O", 0.7594, 0.134, 0.1142], ["Al", 0.1568, 0.7933, 0.9439], ["O", 0.3619, 0.9243, 0.2047], ["O", 0.4526, 0.7837, 0.9262], ["Al", 0.1808, 0.5124, 0.9423], ["Nd", 0.5074, 0.6311, 0.8106], ["O", 0.6694, 0.54, 0.0361], ["O", 0.349, 0.6103, 0.6753], ["O", 0.4363, 0.4826, 0.0952], ["O", 0.795, 0.4882, 0.5104], ["O", 0.1263, 0.1601, 0.9233]]}, "structure_after_r2scan": {"lattice_angstrom": [[11.422, -0.012, 0.159], [-0.012, 11.269, -0.036], [0.159, -0.036, 11.314]], "sites_fractional": [["O", 0.3672, 0.0878, 0.3545], ["O", 0.3176, 0.1441, 0.802], ["O", 0.1393, 0.7027, 0.5449], ["O", 0.1906, 0.5885, 0.0948], ["Al", 0.6794, 0.168, 0.5541], ["Al", 0.2829, 0.1919, 0.9483], ["Al", 0.1474, 0.4938, 0.3342], ["Al", 0.5574, 0.5795, 0.1542], ["O", 0.2074, 0.8665, 0.4006], ["Nd", 0.0087, 0.3048, 0.8251], ["O", 0.9577, 0.3671, 0.6392], ["Al", 0.4146, 0.8203, 0.0688], ["Nd", 0.331, 0.7398, 0.5389], ["O", 0.6573, 0.7765, 0.8203], ["Al", 0.2328, 0.9679, 0.1285], ["Al", 0.4121, 0.3912, 0.9739], ["Al", 0.2898, 0.4941, 0.7467], ["O", 0.1561, 0.6539, 0.8689], ["O", 0.4528, 0.8672, 0.4262], ["Al", 0.8156, 0.8159, 0.5583], ["O", 0.6337, 0.9756, 0.281], ["Al", 0.6562, 0.8599, 0.1732], ["O", 0.1199, 0.4403, 0.4755], ["Al", 0.4186, 0.3996, 0.3042], ["O", 0.2598, 0.8474, 0.034], ["O", 0.5509, 0.4901, 0.2873], ["Al", 0.7317, 0.1086, 0.2781], ["Nd", 0.0751, 0.8667, 0.6536], ["O", 0.837, 0.6841, 0.938], ["O", 0.5612, 0.5241, 0.6008], ["O", 0.1043, 0.0217, 0.1903], ["O", 0.4462, 0.2319, 0.9776], ["O", 0.0333, 0.2179, 0.4098], ["Al", 0.0768, 0.7757, 0.3916], ["O", 0.7265, 0.5264, 0.7793], ["O", 0.9693, 0.2869, 0.0558], ["O", 0.9088, 0.596, 0.1546], ["O", 0.3619, 0.3688, 0.6771], ["O", 0.2896, 0.099, 0.073], ["Al", 0.3714, 0.0172, 0.7149], ["Al", 0.3244, 0.5741, 0.1592], ["Al", 0.4932, 0.3873, 0.5906], ["O", 0.5539, 0.9047, 0.0666], ["Nd", 0.4703, 0.1296, 0.1669], ["O", 0.3497, 0.2842, 0.2313], ["O", 0.8815, 0.0457, 0.291], ["O", 0.1087, 0.9099, 0.8531], ["O", 0.3431, 0.5146, 0.8938], ["Al", 0.7826, 0.6491, 0.0798], ["O", 0.8128, 0.3855, 0.1731], ["Al", 0.6879, 0.447, 0.908], ["Al", 0.9595, 0.4415, 0.1203], ["Nd", 0.1429, 0.2306, 0.1751], ["O", 0.7033, 0.8814, 0.4932], ["O", 0.6933, 0.0109, 0.9105], ["O", 0.7797, 0.1835, 0.4317], ["O", 0.5683, 0.086, 0.4866], ["O", 0.8541, 0.8754, 0.7052], ["Al", 0.3363, 0.9369, 0.3534], ["Al", 0.8614, 0.0328, 0.6935], ["O", 0.9469, 0.0953, 0.8016], ["Al", 0.7941, 0.0065, 0.0212], ["O", 0.1577, 0.4375, 0.7945], ["Al", 0.9254, 0.1113, 0.428], ["O", 0.9438, 0.0288, 0.5573], ["O", 0.0135, 0.4957, 0.9696], ["O", 0.5011, 0.9965, 0.791], ["O", 0.543, 0.4122, 0.8767], ["Al", 0.7111, 0.5376, 0.6215], ["O", 0.4317, 0.6884, 0.1543], ["O", 0.1417, 0.2316, 0.6429], ["O", 0.5974, 0.2808, 0.6262], ["Al", 0.5869, 0.9406, 0.4301], ["Al", 0.8169, 0.2691, 0.0683], ["O", 0.7353, 0.1119, 0.6801], ["O", 0.95, 0.7842, 0.4893], ["Al", 0.0409, 0.0397, 0.9071], ["O", 0.6174, 0.22, 0.2786], ["O", 0.7589, 0.3099, 0.9302], ["O", 0.7731, 0.6812, 0.6265], ["O", 0.9476, 0.0098, 0.0285], ["Al", 0.8022, 0.7269, 0.784], ["Al", 0.438, 0.1669, 0.461], ["Nd", 0.9774, 0.5648, 0.5814], ["Al", 0.0423, 0.684, 0.1684], ["Al", 0.5767, 0.8944, 0.8882], ["Al", 0.062, 0.3056, 0.536], ["O", 0.7986, 0.8882, 0.1236], ["O", 0.3033, 0.5126, 0.3055], ["O", 0.0348, 0.752, 0.0265], ["Nd", 0.5983, 0.1839, 0.8276], ["Al", 0.2838, 0.2317, 0.6783], ["O", 0.2508, 0.3458, 0.9991], ["O", 0.9594, 0.6777, 0.7566], ["Al", 0.9916, 0.6456, 0.9084], ["O", 0.0958, 0.6377, 0.3144], ["O", 0.4491, 0.3289, 0.4486], ["O", 0.2889, 0.8985, 0.6616], ["O", 0.3703, 0.1298, 0.5959], ["O", 0.0699, 0.4167, 0.2261], ["Al", 0.9594, 0.9513, 0.1831], ["Nd", 0.7149, 0.391, 0.3471], ["O", 0.6658, 0.7031, 0.18], ["O", 0.01, 0.8194, 0.2503], ["O", 0.7548, 0.1329, 0.1138], ["Al", 0.1591, 0.7915, 0.9384], ["O", 0.3619, 0.9213, 0.2004], ["O", 0.4526, 0.7874, 0.9177], ["Al", 0.1821, 0.5075, 0.9479], ["Nd", 0.5132, 0.6249, 0.8117], ["O", 0.6697, 0.5413, 0.0359], ["O", 0.3583, 0.6137, 0.6826], ["O", 0.4377, 0.4774, 0.1025], ["O", 0.7957, 0.4834, 0.5033], ["O", 0.1288, 0.1616, 0.932]]}, "run_times": ["r²SCAN and HSE06 on the channel's crystal in our DFT code (8 atoms): 8 s on 16 vCPUs (Intel Xeon).", "melt and quench of the insulator on the channel with PET-MAD, 10 runs (290 atoms): 1,314 to 1,888 s each on 16 vCPUs (AMD EPYC).", "r²SCAN relaxation of the stack in our DFT code, 10 runs (386 atoms): 191 to 521 s each on 16 vCPUs (AMD EPYC).", "melt, quench and vibrations of the glass with PET-MAD, on its energy's gradient, 6 runs (115 atoms): 3,627 to 3,780 s each on 4 vCPUs (AMD EPYC).", "r²SCAN relaxation of the glass in our DFT code, 6 runs (115 atoms): 89 to 259 s each on 16 vCPUs (AMD EPYC, Intel Xeon).", "levels of the glass in our DFT code, once with HSE06 and twice with dielectric-dependent PBE0, 6 runs (115 atoms): 187 to 469 s each on 16 vCPUs (AMD EPYC, Intel Xeon)."]}